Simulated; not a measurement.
{"formula": "FePd6Au5", "space_group": "Cmmm", "property": "electric field gradients and quadrupole couplings", "method": {"name": "r²SCAN", "program": "our DFT code", "known_error": "These runs use our DFT code's usual PAW data, as the ground state did."}, "notes": ["The gradients are for atoms at rest. Vzz is the tensor's principal value of largest size. A coupling is the size of eQVzz/h, for the isotope's tabulated quadrupole moment Q (Stone, IAEA, INDC(NDS)-0833, 2021). A site's number counts its element's sites in the structure's order.", "Spin–orbit coupling is left out, which can move the gradients at and beside Au. In our tests it moved some heavy elements' by next to nothing, and Bi's in Bi₂Se₃ by over half.", "The gradients are those of the magnetic state, whose order, uneven filling of the orbitals or slight distortion can give a site a gradient or an asymmetry that the structure's symmetry forbids. Where it makes a site's atoms differ, the largest is given. An NQR line leaves out the hyperfine field of that order, which would split it.", "The remaining notes are on the crystal's structure and ground state.", "r²SCAN puts the magnetic metals Cr, Fe and Co too low in energy beside many of their compounds, so one that has been made can seem unstable, most of all where that element is among its competing phases.", "r²SCAN can give a metal moments that are too large, or that the real one lacks, and can choose the wrong order."], "caution": "Some of these results are doubtful; see the notes after them.", "structure": {"cell": {"a": 4.077, "b": 12.218, "c": 7.622}, "sites": [["Fe", "2a", 0, 0, 0], ["Pd", "4l", 0, 0.5, 0.2363], ["Pd", "8n", 0, 0.1625, 0.2438], ["Au", "2d", 0, 0, 0.5], ["Au", "4i", 0, 0.3338, 0], ["Au", "4j", 0, 0.3339, 0.5]], "relaxed_in": "r²SCAN", "starting_structure": "a calculated one from the Alexandria database"}, "values": {"sites": {"Fe": {"Vzz_1e21_V_per_m2": -1.83, "asymmetry": 0.85}, "Pd1": {"Vzz_1e21_V_per_m2": -4.02, "asymmetry": 0.13, "isotope": "105Pd", "quadrupole_coupling_size_MHz": 64.2, "highest_NQR_line_MHz": 19.2}, "Pd2": {"Vzz_1e21_V_per_m2": 3.3, "asymmetry": 0.4, "isotope": "105Pd", "quadrupole_coupling_size_MHz": 52.7, "highest_NQR_line_MHz": 15.4}, "Au1": {"Vzz_1e21_V_per_m2": -2.97, "asymmetry": 0.71, "Vzz_axis": "along b", "isotope": "197Au", "quadrupole_coupling_size_MHz": 39.3, "highest_NQR_line_MHz": 21.2}, "Au2": {"Vzz_1e21_V_per_m2": -3.64, "asymmetry": 0.05, "Vzz_axis": "along c", "isotope": "197Au", "quadrupole_coupling_size_MHz": 48.1, "highest_NQR_line_MHz": 24.1}, "Au3": {"Vzz_1e21_V_per_m2": 2.06, "asymmetry": 0.6, "Vzz_axis": "along b", "isotope": "197Au", "quadrupole_coupling_size_MHz": 27.2, "highest_NQR_line_MHz": 14.4}}}, "ground_state": {"method": "r²SCAN", "program": "our DFT code", "energy_above_hull_meV_per_atom": 6, "magnetic_order": "ferromagnetic", "kind_of_order_is_decided_in_this_method": false}, "notes_on_the_results": {"notes": ["At Au2, a coarser mesh of k-points changes the gradient by 5%.", "By Löwdin's projections in our DFT code, Au1's d orbitals hold 9.73 electrons, and dxy + dx²−y² − (dxz + dyz)/2 − dz² is +0.01, with z along the axis of Vzz; Au2's d orbitals hold 9.71 electrons, and dxy + dx²−y² − (dxz + dyz)/2 − dz² is −0.01, with z along the axis of Vzz; Au3's d orbitals hold 9.74 electrons, and dxy + dx²−y² − (dxz + dyz)/2 − dz² is 0.00, with z along the axis of Vzz. These counts move charge from anions to cations, so they compare only between sites with like neighbours, and to about 0.03 electron. A positive imbalance makes Vzz more positive, but uneven p orbitals, which aren't counted, often outweigh it.", "The gradient at Pd1 and Pd2 is what is left of large parts that cancel. In our repeats of gradients over 0.3 × 10²¹ V/m² that passed our other checks, our DFT code's and VASP's sizes differed by over a quarter at 3 of 36 sites of Pd.", "The gradient at Au1, Au2 and Au3 is less sure than the known error says. Those of linear gold(I) were 11 to 38% too small, and those of square-planar gold(III) up to 1.9 mm/s off, most of all where the measured one is near zero.", "At Fe, Pd1 and Pd2, a coarser mesh of k-points may change the gradient by up to a quarter, or by 0.04 × 10²¹ V/m² where it is small.", "Where the asymmetry is near 1, Vzz's sign and axis say little.", "The remaining notes are on the crystal's structure and ground state.", "The magnetic order is undecided, since the lowest states are too close to rank with confidence."]}, "run_times": {"this_property": ["Our DFT code, r²SCAN single point with electric field gradients (12 atoms, 1,120 k-points, spin-polarised): 2.7 min on 16 vCPUs (Intel Xeon).", "Our DFT code, r²SCAN single point with electric field gradients on a coarser k-mesh as a check (12 atoms, 480 k-points, spin-polarised): 92 s on 16 vCPUs (Intel Xeon).", "Our DFT code, r²SCAN single point (12 atoms, 576 k-points, spin-polarised): 69 s on 16 vCPUs (AMD EPYC).", "Together these used 86 vCPU-minutes."]}}